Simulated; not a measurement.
{"formula": "Pd7GeP2", "space_group": "I4/mmm", "property": "electric field gradients and quadrupole couplings", "method": {"name": "r²SCAN", "program": "dft", "known_error": "In our tests on 74 crystals, 83 quadrupole couplings of various elements lay typically 10% from the measured ones, and within 25% four times in five, though small ones can be far off."}, "notes": ["The gradients are for atoms at rest. Vzz is the tensor's principal value of largest size. A coupling is the size of eQVzz/h, for the isotope's tabulated quadrupole moment Q (Stone, IAEA, INDC(NDS)-0833, 2021). A site's number counts its element's sites in the structure's order."], "caution": "Some of these results are doubtful; see the notes after them.", "structure": {"cell": {"a": 3.932, "c": 19.47}, "sites": [["Pd", "2a", 0, 0, 0], ["Pd", "4d", 0, 0.5, 0.25], ["Pd", "8g", 0, 0.5, 0.1032], ["Ge", "2b", 0, 0, 0.5], ["P", "4e", 0, 0, 0.1723]], "relaxed_in": "r²SCAN", "starting_structure": "a guess, made by putting other elements into a known structure and scaling its cell"}, "values": {"sites": {"Pd1": {"Vzz_1e21_V_per_m2": null}, "Pd2": {"Vzz_1e21_V_per_m2": null}, "Pd3": {"Vzz_1e21_V_per_m2": null}, "Ge": {"Vzz_1e21_V_per_m2": 0.26, "asymmetry": 0.0, "Vzz_axis": "along c", "isotope": "73Ge", "quadrupole_coupling_size_MHz": 1.23, "highest_NQR_line_MHz": 0.204}, "P": {"Vzz_1e21_V_per_m2": -0.16, "asymmetry": 0.0}}}, "ground_state": {"method": "r²SCAN", "program": "dft", "energy_above_hull_meV_per_atom": 63, "magnetic_order": "none"}, "notes_on_the_results": {"notes": ["In 10²¹ V/m², Vzz comes out as −5.9 (asymmetry 0.00) at Pd1, +0.38 (asymmetry 0.00) at Pd2 and −1.55 (asymmetry 0.56) at Pd3. That isn't given as a value, since it's what is left of large parts that cancel, on which our codes have disagreed.", "By Löwdin's projections, Ge's p orbital along the axis of Vzz holds 0.94 electrons, and the two across it 0.89 each on average. These counts move charge from anions to cations, so they compare only between sites with like neighbours, and to about 0.03 electron. In our tests an imbalance of under 0.2 electron followed the gradient poorly.", "At P, a coarser mesh of k-points may change the gradient by up to a quarter, or by 0.04 × 10²¹ V/m² where it is small."]}, "run_times": {"this_property": ["r²SCAN single point with electric field gradients, 2 runs (10 atoms): 9 s (1,600 k-points) and 16 s (2,700 k-points) on 16 vCPUs (AMD EPYC).", "r²SCAN single point (10 atoms, 675 k-points): 25 s on 4 vCPUs (AMD EPYC).", "Together these used 8.3 vCPU-minutes."]}}